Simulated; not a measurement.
{"formula": "La5RhAu2N", "space_group": "Cmc2_1", "property": "plasma frequency and Fermi velocity", "method": {"name": "r²SCAN", "program": "The DFT code and BoltzTraP2 26.3.1", "known_error": "In our tests on 28 metals, its plasma frequencies missed the measured ones by 13% in the median and were mostly too high, most of all in the magnets Fe and FeSn, at 1.7 and 2.6 times the measured."}, "notes": ["BoltzTraP2 interpolated the bands from 1405 irreducible k-points. The sums over the Fermi surface are at 300 K, without spin–orbit coupling. The plasma frequency is Drude's, unscreened. All electrons are taken to have one mean free path λ, which isn't calculated. Correlations that make electrons heavier are left out."], "structure": {"cell": {"a": 4.139, "b": 18.082, "c": 13.413}, "sites": [["La", "4a", 0, 0.0036, 0], ["La", "4a", 0, 0.1442, 0.2297], ["La", "4a", 0, 0.183, 0.6074], ["La", "4a", 0, 0.2178, 0.9014], ["La", "4a", 0, 0.4588, 0.237], ["Rh", "4a", 0, 0.2936, 0.2555], ["Au", "4a", 0, 0.3674, 0.548], ["Au", "4a", 0, 0.3917, 0.9063], ["N", "4a", 0, 0.0507, 0.6522]], "relaxed_in": "r²SCAN", "starting_structure": "a calculated one from the Alexandria database"}, "values": {"plasma_frequency_eV": 1.62, "rms_fermi_velocity_1e5_m_per_s": 2.17, "resistivity_times_mean_free_path_1e-16_ohm_m2": 45.7, "lowest_plasma_frequency_eV": 1.24, "highest_plasma_frequency_eV": 1.82, "resistivity_times_mean_free_path_along_best_axis_1e-16_ohm_m2": 36.5, "resistivity_times_mean_free_path_along_worst_axis_1e-16_ohm_m2": 66.4}, "ground_state": {"method": "r²SCAN", "program": "dft", "energy_above_hull_meV_per_atom": 25, "magnetic_order": "none"}, "notes_on_the_results": {"notes": ["The plasma frequency is 1.82 eV along c, 1.74 along a and 1.24 along b, with a root mean square of 1.62. On their own k-mesh, these sums have 0.59 states per eV and atom at the Fermi level.", "The resistivity times λ is 36.5 × 10⁻¹⁶ Ω m² along c, 43.1 along a and 66.4 along b, with a harmonic mean of 45.7."]}, "run_times": {"this_property": ["r²SCAN single point with band energies, 10 runs (18 atoms, 120 k-points): from 53 s (bands at 88 k-points) to 3.5 min (bands at 320 k-points) on 16 vCPUs, summing to 22 min.", "BoltzTraP2, band interpolation and Boltzmann transport, 5 runs (18 atoms): from 2 s (9 bands, 44 irreducible k-points) to 13 s (10 bands, 1,405 irreducible k-points) on 4 vCPUs (AMD EPYC), summing to 24 s.", "Together these used 6.0 vCPU-hours."]}}